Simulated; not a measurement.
{"title": "A matched pair for the selective deposition of Ru: Ru(EtCp)(dmpd), with SiMe₂(NMe₂)₂ as the inhibitor, on TiN(100) and on SiO₂", "precursor": "Ru(EtCp)(dmpd) [(2,4-dimethylpentadienyl)(ethylcyclopentadienyl)ruthenium]", "inhibitor": "SiMe₂(NMe₂)₂ [bis(dimethylamino)dimethylsilane]", "co-reactant": "H₂ [hydrogen]", "series": ["Selective deposition: each precursor, after SiMe₂(NMe₂)₂ [bis(dimethylamino)dimethylsilane], on two surfaces. The first is bare TiN(100), and the second is amorphous SiO₂ with 4.1 OH per nm²", "Selective deposition: Ru(EtCp)(dmpd) [(2,4-dimethylpentadienyl)(ethylcyclopentadienyl)ruthenium], after each inhibitor, on two surfaces. The first is bare TiN(100), and the second is amorphous SiO₂ with 4.1 OH per nm²"], "method": "Plane-wave PAW DFT, on periodic slabs. Learned potentials quenched any glass and proposed the poses and paths, and r²SCAN+rVV10 refined the lowest, so it gives the structures, bond lengths and charges. The other functionals' energies are single points on those structures, with hybrids only where the slab has a gap. A lower pose or path may exist, and only a few sorts of first reaction were searched. On a layer those were up to three sorts at what is left of the surface, and one attack on the inhibitor.", "known_errors": "Such calculations failed our test of whether they predict a measured selectivity. A kinetic rule, which we fixed beforehand, turned their energies into a call of growth on one surface, on the other, or with no selectivity. It was right for 22 of 50 published cases (44%), where always saying “no selectivity” is right for 25. Of the 25 selective cases it got 6 and had 3 backwards, and it called 9 of the other 25 selective. Where all the functionals agreed it was right for 19 of 38. On 24 further cases it got 11, as does that same guess. This tests the slabs, the energies and that rule together, and says nothing of any one energy's accuracy. The simpler comparisons of rates that are given here weren't tested themselves, and neither they nor the methods' agreement should be read as a forecast of whether or where a film grows. Each surface is one small, ideal patch, which is taken to stay as it is. A rate is that of the most reactive site that was found, however scarce, so a face with few such sites can seem as reactive as one with many. Steps, grain boundaries, dirt, later reactions, the precursor's decomposition in the gas and the growth of nuclei are left out, so a ratio of first steps' rates isn't a film's selectivity. This method's transition states missed our check against measurements: r²SCAN+rVV10 put 18 of 19, mostly of small molecules on silicon and metals, lower against the gas than experiments do, and was off by 0.38 eV on average (76% of their mean size, or 3.7 decades in a rate at 250 °C), and rev-vdW-DF2 by 0.30 eV (59%). A second check judged r²SCAN+rVV10's mean errors by pass marks that we fixed beforehand. Its measurements are mostly of small molecules, and its desorptions mostly of weakly bound ones, near 200 K. The 55 free-energy barriers to desorption from metals were 22% off, mostly too high, which passes, but is no better than guessing one value for all (rev-vdW-DF2 was 30% off, mostly too low, and misses). Without Au and Ag r²SCAN+rVV10's error is 32%, which would miss. The 31 on bare oxides and graphite were 18% off, which passes (rev-vdW-DF2 was 29% off, and misses). The 20 prefactors of desorption were 1.5 decades off, mostly too high, which only just passes, but is no better than guessing one value for all. The 16 free-energy barriers to a first reaction on metals were 26% off, mostly too low, which misses (rev-vdW-DF2 was 26% off, mostly too low, and misses). The 14 free-energy barriers to a layer's decomposition on metals were 51% off, mostly too high, which misses, and is no better than guessing one value for all (rev-vdW-DF2 was 50% off, and misses). The worst was four times too high, in a perfect layer that left its fragments no free site, and 3 more layers gave no value. The 10 chances that a precursor reacts at a collision were 4.2 decades off, too high in 8, which misses, and is no better than guessing one value for all (rev-vdW-DF2 was 4.0 decades off, too high in 8, and misses). About half of those references are our estimates from the dose that saturates a face, whereas the calculation is for its best site. The 12 chances that H₂ or CH₄ reacts at a collision with a metal were 1.6 decades off, too high in 12, which passes (rev-vdW-DF2 was 1.0 decades off, too high in 10, and passes). The 43 full layers' densities were 27% off, which misses. On metals the outcome was right for 42 of 43 molecules that react on heating, and 18 of 27 that leave whole, which misses. Another 5 of its slowest cases hadn't ended. No rate was checked for a precursor of Mo, Ru or Hf, on a native oxide, or for any precursor on a layer. The SiO₂ slab isn't in its lowest form. The values here count from the slab as it was prepared, unless they say otherwise.", "definitions": "Energies are electronic ones, in eV, with no zero-point term. A binding energy, a top and a reaction energy count from the surface and the molecule apart, and are negative where they lie lower. A reaction's top is its highest saddle, or what stands in for one, and its products may lie higher still. Its barrier is that top above the whole molecule's bound state, as it's given. No barrier was searched between that state and the gas or a path's start, so the desorption barrier is taken as the binding's size. A reaction's values are those of the site where its path was followed, and its product may lie lower at another. A table of the fastest reaction's rates takes each method's own fastest at each temperature. But on a layer each reaction's way in from the gas was followed too, and gives the top where it's the harder step. A layer's loss counts from the intact layer, with any co-reactant apart. It's that of one of the better-held molecules, so a weaker one may go sooner, and the last ones later. A method that has no value for it is given r²SCAN+rVV10's in the fates. Those and the uptakes are a freshly dosed layer's, before any co-reactant. A star marks what is bound to the surface, and ·H a molecule or ligand that has taken up a hydrogen.", "rates": {"about": "Rates are by transition-state theory, from each named method's energies on r²SCAN+rVV10's structures, with a value for each temperature. The spread is the range of the methods' logarithms. rev-vdW-DF2 and optB88-vdW are close kin, so their agreement shows little. Gases are ideal, with their translation, rigid rotation, symmetry number and spin. Calculated vibrations are r²SCAN+rVV10's harmonic ones, of the whole molecule and of the surface's light atoms that it engages. A small imaginary one counts as real, and any under 50 cm⁻¹ is raised to that. Estimated vibrations come from a rule of ours, which turns a gas's rigid motions into soft vibrations and is fitted to calculated ones, so their prefactors are only typical ones. On 919 calculated states, most of them outside that fit, it misses the free energy's thermal part by 12% on average (about 13-fold in a rate at 280 °C), and by far more with bulky ligands, so it's shifted to match a like calculated state where there is one. For a bulky precursor that is bonded or reacting on an insulator's layer, that shift instead comes from fits of ours to how tightly its structure is held, made on about 4,000 calculated states. With each face left out in turn, they miss those states' thermal part by 5% on average (about threefold in a rate at 250 °C). They're less sure in the most crowded states, and at a top that is no saddle. On a conductor's layer the same fits are used, and are less sure, since they were made on insulators. They're corrected there by half of their mean miss on the clean face, for that precursor or else for others. Every site is taken to cover 0.2 nm², to match the calculated one, to ignore its neighbours and to trap each molecule that strikes it while it's empty. Desorption follows from that by detailed balance. “At once” marks a constant over kT/h, about 10¹³ s⁻¹, where this theory fails and no spread is given. A reaction's rate is how fast an unreacted site is converted for good, if that were its only reaction. A product can fall back until its by-product leaves, or until a further step uses it up, which is assumed to take a second. Only the time that a site spends unreacted is counted, so a rate can exceed that step's. A layer's group that leaves as a molecule counts as lost only once it's in the gas. An H atom that splits off an arriving molecule on a metal is assumed not to return. The rate includes the wait for a molecule, so it can't exceed the collisions, and methods that all reach that limit may still differ on the barrier. Tunnelling, other conformers and a weakly bound molecule's free gliding are left out, so the spread isn't the whole error. These are single steps on an ideal face, and not rates of growth.", "celsius": [150, 250, 350], "pressures_Pa": {"precursor": 10, "inhibitor": 100, "co-reactant": 100}}, "surfaces": {"TiN(100)": {"is": "bare TiN(100)", "work_function_eV": {"r²SCAN+rVV10": 2.79}}, "SiO₂": {"is": "amorphous SiO₂ with 4.1 OH per nm²", "note": "This is one patch of 1.5 nm² of one glass, whose sites differ from each other and from other patches'. It has strained small rings, and hollows about 5 Å deep.", "slab's_band_edges_from_the_vacuum_eV": {"r²SCAN+rVV10": {"highest_filled": -8.15, "lowest_empty": -1.93}, "HSE06-D3(BJ)": {"highest_filled": -9.09, "lowest_empty": -1.75}}}}, "precursor_on_the_clean_surfaces": {"TiN(100)": {"whole_molecule": {"shortest_distances_Å": {"its H to the face's Ti": 2.2}, "bader_charge_of_the_bound_molecule_e": -0.08, "binding_energy_eV": {"r²SCAN+rVV10": -1.18, "rev-vdW-DF2": -0.95, "optB88-vdW": -1.2, "spread": "0.25 eV (21%)"}, "vibrations": "calculated", "desorption": {"log10_prefactor_per_second_at_250_C": 17.9, "log10_rate_constant_per_second": {"r²SCAN+rVV10": [4.9, 7.4, 9.0], "rev-vdW-DF2": [7.6, 9.6, 10.9], "optB88-vdW": [4.7, 7.3, 8.9], "spread": [2.9, 2.3, 2.0]}}}, "fastest_reaction_by_r²SCAN+rVV10_at_250_C": {"equation": "Ru(EtCp)(dmpd) → Ru(EtCp)* + dmpd*", "doubts": ["Some of these results are doubtful; see the notes after them."], "sort": "scission of its Ru–dmpd bond", "lengths_at_its_top_Å": {"Ru–C, parting": 4.51}, "bader_charge_of_the_gas's_atoms_at_its_end_e": -1.0, "reaction_energy_eV": {"r²SCAN+rVV10": -1.68, "rev-vdW-DF2": -1.23, "optB88-vdW": -1.62, "spread": "0.45 eV (27%)"}, "vibrations": "calculated", "log10_prefactor_per_second_at_250_C": 12.5, "notes_on_the_results": {"doubts": ["One of its bonds parts where no saddle was located, so its saddle is that of another stage.", "On its path the molecule comes near its periodic image, so the values include that contact.", "Its reaction energy is that of a lower form of the product, to which no way was calculated."]}}, "other_reactions": [{"equation": "Ru(EtCp)(dmpd) → C₁₄H₁₉Ru* + H*, by C–H scission, with the H going to the face's N", "r²SCAN+rVV10": {"reaction_energy_eV": -0.44}, "notes_on_the_results": {"doubts": ["At 250 °C its product mostly falls back."]}}, {"equation": "Ru(EtCp)(dmpd) → Ru(dmpd)* + EtCp*", "doubts": ["Some of these results are doubtful; see the notes after them."], "r²SCAN+rVV10": {"reaction_energy_eV": -2.13}, "notes_on_the_results": {"doubts": ["Another proposed path, which might be lower, came to nothing in DFT.", "On its path the molecule comes near its periodic image, so the values include that contact.", "Its reaction energy is that of a lower form of the product, to which no way was calculated."]}}, {"equation": "Ru(EtCp)(dmpd) → C₁₄H₁₉Ru* + H*, by C–H scission, on the face's metal atoms", "r²SCAN+rVV10": {"reaction_energy_eV": -0.71}}]}}, "inhibitor_on_the_clean_surfaces": {"TiN(100)": {"whole_molecule": {"shortest_distances_Å": {"its N to the face's Ti": 2.5}, "its_most_stretched_bond": "Si–N, by 4%", "bader_charge_of_the_bound_molecule_e": -0.07, "binding_energy_eV": {"r²SCAN+rVV10": -1.43, "rev-vdW-DF2": -1.17, "optB88-vdW": -1.4, "spread": "0.26 eV (18%)"}, "vibrations": "calculated", "desorption": {"log10_prefactor_per_second_at_250_C": 20.5, "log10_rate_constant_per_second": {"r²SCAN+rVV10": [4.8, 7.8, 9.8], "rev-vdW-DF2": [7.9, 10.3, 11.9], "optB88-vdW": [5.2, 8.2, 10.1], "spread": [3.1, 2.5, 2.1]}}}, "fastest_reaction_by_r²SCAN+rVV10_at_250_C": {"equation": "SiMe₂(NMe₂)₂ → SiMe₂(NMe₂)* + NMe₂*", "doubts": ["Some of these results are doubtful; see the notes after them."], "sort": "scission of its Si–NMe₂ bond", "lengths_at_its_top_Å": {"Si–N, parting": 2.28}, "bader_charge_of_the_gas's_atoms_at_its_end_e": 0.17, "reaction_energy_eV": {"r²SCAN+rVV10": -1.52, "rev-vdW-DF2": -1.19, "optB88-vdW": -1.42, "spread": "0.33 eV (22%)"}, "vibrations": "calculated", "log10_prefactor_per_second_at_250_C": 11.1, "notes_on_the_results": {"doubts": ["Its reaction energy is that of a lower form of the product, to which no way was calculated."]}}, "other_reactions": [{"equation": "SiMe₂(NMe₂)₂ → C₆H₁₇N₂Si* + H*, by C–H scission, with the H going to the face's N", "r²SCAN+rVV10": {"reaction_energy_eV": -0.26}, "notes_on_the_results": {"doubts": ["At 250 °C its product mostly falls back."]}}, {"equation": "SiMe₂(NMe₂)₂ → C₆H₁₇N₂Si* + H*, by C–H scission, on the face's metal atoms"}]}, "SiO₂": {"whole_molecule": {"shortest_distances_Å": {"its N to the face's H": 1.6}, "bader_charge_of_the_bound_molecule_e": 0.17, "binding_energy_eV": {"r²SCAN+rVV10": -1.3, "rev-vdW-DF2": -1.23, "optB88-vdW": -1.45, "HSE06-D3(BJ)": -1.28, "ωB97M-V": -1.21, "spread": "0.24 eV (18%)"}, "vibrations": "calculated", "desorption": {"log10_prefactor_per_second_at_250_C": 20.2, "log10_rate_constant_per_second": {"r²SCAN+rVV10": [5.7, 8.5, 10.3], "rev-vdW-DF2": [6.5, 9.1, 10.9], "optB88-vdW": [3.9, 7.0, 9.1], "HSE06-D3(BJ)": [5.9, 10.4], "ωB97M-V": [6.7, 9.3, 11.0]}}}, "fastest_reaction_by_r²SCAN+rVV10_at_250_C": {"equation": "O–H* + SiMe₂(NMe₂)₂ → O–SiMe₂(NMe₂)* + HNMe₂", "sort": "exchange of its NMe₂ with the face's O–H", "lengths_at_its_top_Å": {"O–H, parting": 1.95, "H–N, forming": 1.02, "Si–O, forming": 2.2}, "desorption_barrier_of_the_by_product_eV": {"r²SCAN+rVV10": 0.41, "rev-vdW-DF2": 0.37, "optB88-vdW": 0.54, "HSE06-D3(BJ)": 0.41, "ωB97M-V": 0.45, "spread": "0.17 eV (41%)"}, "vibrations": "calculated", "log10_prefactor_per_second_at_250_C": 11.3}}}, "inhibitor_layers": {"TiN(100)": {"form": "a layer of SiC₄H₁₂N and C₂H₆N from SiMe₂(NMe₂)₂, held by Si–N and N–Ti bonds (SiMe₂(NMe₂)₂ → SiC₄H₁₂N* + C₂H₆N*)", "molecules_in_the_cell": 2, "molecules_per_nm2": 1.1, "height_Å": 4.0, "bonds_to_the_face_of_its_largest_fragment": {"Si–N": {"for_each_molecule": 1.0, "mean_Å": 1.73}, "N–Ti": {"for_each_molecule": 1.0, "mean_Å": 2.36}}, "share_of_the_face_hidden_from_above": 0.72, "widest_opening_from_above_Å": 2.9, "widest_opening_with_one_missing_Å": 9.0, "energy_of_adding_the_first_eV": {"r²SCAN+rVV10": -1.53, "rev-vdW-DF2": -1.19, "optB88-vdW": -1.41, "spread": "0.34 eV (22%)"}, "loss_by_heat": {"equation": "C₄H₁₂NSi* → CH₃* + C₃H₉NSi*", "doubts": ["Only the scission of one of each molecule's Si–C bonds was searched. Its other bonds may part far sooner.", "Some of these results are doubtful; see the notes after them."], "reaction_energy_eV": {"r²SCAN+rVV10": 1.44, "rev-vdW-DF2": 1.49, "optB88-vdW": 1.44, "spread": "0.05 eV (3%)"}, "vibrations": "calculated and estimated", "log10_rate_of_crossing_its_top_per_molecule_per_second": {"r²SCAN+rVV10": [-7.1, -3.3, -0.7], "rev-vdW-DF2": [-7.4, -3.5, -0.9], "optB88-vdW": [-7.6, -3.6, -1.0], "spread": [0.5, 0.3, 0.3]}, "notes_on_the_results": {"doubts": ["By r²SCAN+rVV10 at 250 °C its product mostly falls back, so its rate of crossing is an upper limit on its decomposing by this path.", "In C₄H₁₂NSi* → CH₃* + C₃H₉NSi* nothing was followed to the gas. Its products lie where the path ended, which may be far above their lowest places. So the molecule may decompose nearly as fast as it crosses that top."]}}, "loss_by_H₂": {"equation": "C₄H₁₂NSi* + H₂ → C₄H₁₃NSi + H*", "reaction_energy_with_the_by_product_in_the_gas_eV": {"r²SCAN+rVV10": 2.09, "rev-vdW-DF2": 1.86, "optB88-vdW": 2.05, "spread": "0.23 eV (11%)"}, "vibrations": "calculated", "log10_rate_per_molecule_per_second": {"r²SCAN+rVV10": [-24.6, -19.1, -15.4], "rev-vdW-DF2": [-23.7, -18.4, -14.8], "optB88-vdW": [-23.7, -18.4, -14.8], "spread": [0.9, 0.7, 0.6]}, "notes_on_the_results": {"doubts": ["Bonds other than its own changed too, and the energies include that."]}}}, "SiO₂": {"form": "a layer of SiC₄H₁₂N from SiMe₂(NMe₂)₂, held by Si–O bonds, in place of some of the face's H (SiMe₂(NMe₂)₂ + H* → SiC₄H₁₂N* + C₂H₇N)", "molecules_in_the_cell": 3, "molecules_per_nm2": 2.1, "height_Å": 3.8, "bonds_to_the_face": {"Si–O": {"for_each_molecule": 1.0, "mean_Å": 1.68}}, "share_of_the_face_hidden_from_above": 0.74, "widest_opening_from_above_Å": 4.0, "widest_opening_with_one_missing_Å": 6.1, "face's_protons_left_in_the_cell": {"O–H": 3}, "energy_of_adding_the_first_eV": {"r²SCAN+rVV10": -1.47, "rev-vdW-DF2": -1.4, "optB88-vdW": -1.56, "HSE06-D3(BJ)": -1.49, "ωB97M-V": -1.41, "spread": "0.16 eV (11%)"}, "loss_by_heat": {"equation": "C₄H₁₂NOSi* + H* → C₄H₁₃NOSi", "doubts": ["Some of these results are doubtful; see the notes after them."], "reaction_energy_with_the_by_product_in_the_gas_eV": {"r²SCAN+rVV10": 2.52, "rev-vdW-DF2": 2.26, "optB88-vdW": 2.59, "HSE06-D3(BJ)": 2.54, "ωB97M-V": 2.56, "spread": "0.33 eV (13%)"}, "vibrations": "calculated", "log10_rate_per_molecule_per_second": {"r²SCAN+rVV10": [-11.2, -6.6, -3.4], "rev-vdW-DF2": [-9.2, -4.9, -2.0], "optB88-vdW": [-10.5, -5.7, -2.6], "HSE06-D3(BJ)": [-10.9, -6.3, -3.2], "ωB97M-V": [-10.9, -6.3, -3.2], "spread": [2.0, 1.7, 1.4]}, "notes_on_the_results": {"doubts": ["Another proposed path, which might be lower, came to nothing in DFT.", "A path with a saddle 0.22 eV lower was passed over, for its poorer product or its other stages.", "The layer is crowded, in that its weakest molecule gains 0.5 eV less than a lone one in r²SCAN+rVV10. Any one molecule's loss can relieve that, so a fast loss may only thin the layer."]}}, "loss_by_H₂": {"equation": "C₄H₁₂NSi* + H₂ → C₄H₁₃NSi + H*", "doubts": ["Some of these results are doubtful; see the notes after them."], "reaction_energy_with_the_by_product_in_the_gas_eV": {"r²SCAN+rVV10": 1.38, "rev-vdW-DF2": 1.21, "optB88-vdW": 1.52, "HSE06-D3(BJ)": 1.34, "ωB97M-V": 1.49, "spread": "0.31 eV (22%)"}, "vibrations": "calculated", "log10_rate_per_molecule_per_second": {"r²SCAN+rVV10": [-27.7, -21.8, -17.7], "rev-vdW-DF2": [-26.4, -20.7, -16.8], "optB88-vdW": [-27.9, -21.9], "HSE06-D3(BJ)": [-27.3, -21.4, -17.4], "ωB97M-V": [-30.0, -23.6, -19.2]}, "notes_on_the_results": {"doubts": ["The layer is crowded, in that its weakest molecule gains 0.5 eV less than a lone one in r²SCAN+rVV10. Any one molecule's loss can relieve that, so a fast loss may only thin the layer."]}}}}, "precursor_on_a_full_layer": {"TiN(100)": {"note": "These take the layer as given, though r²SCAN+rVV10 doesn't show it to stay at 350 °C.", "cell": "1.78 nm², with 214 atoms in the slab and its layer, 2×2 k-points and a cutoff of 510 eV", "not_searched": ["The clean face's reaction Ru(EtCp)(dmpd) → C₁₄H₁₉Ru* + H*, by C–H scission, on the face's metal atoms wasn't searched here.", "The clean face's reaction Ru(EtCp)(dmpd) → C₁₄H₁₉Ru* + H*, by C–H scission, with the H going to the face's N wasn't searched here.", "The products of scission of its Ru–dmpd bond didn't keep their bonds as DFT relaxed them.", "The products of scission of its Ru–EtCp bond didn't keep their bonds as DFT relaxed them."], "whole_molecule": {"shortest_distances_Å": {"its Ru to an inhibitor's H": 3.16}, "height_of_its_Ru_above_the_undisturbed_layer's_highest_heavy_atom_Å": 2.6, "bader_charge_of_the_bound_molecule_e": -0.01, "binding_energy_eV": {"r²SCAN+rVV10": -0.74, "rev-vdW-DF2": -0.61, "optB88-vdW": -0.87, "spread": "0.26 eV (35%)"}, "vibrations": "estimated", "desorption": {"log10_prefactor_per_second_at_250_C": 18.9, "log10_rate_constant_per_second": {"r²SCAN+rVV10": [11.4, "at once"], "rev-vdW-DF2": ["at once", "at once", "at once"], "optB88-vdW": [9.8, 11.6, 12.7]}}}}, "SiO₂": {"not_searched": ["The clean face's reaction O–H* + Ru(EtCp)(dmpd) → O–Ru(dmpd)* + EtCpH wasn't searched here."], "whole_molecule": {"shortest_distances_Å": {"its H to the face's Si": 3.07}, "height_of_its_Ru_above_the_undisturbed_layer's_highest_heavy_atom_Å": 1.3, "bader_charge_of_the_bound_molecule_e": 0.0, "binding_energy_eV": {"r²SCAN+rVV10": -0.81, "rev-vdW-DF2": -0.77, "optB88-vdW": -1.11, "HSE06-D3(BJ)": -0.87, "ωB97M-V": -0.92, "spread": "0.34 eV (42%)"}, "vibrations": "estimated", "desorption": {"log10_prefactor_per_second_at_250_C": 18.9, "log10_rate_constant_per_second": {"r²SCAN+rVV10": [10.6, 12.2, "at once"], "rev-vdW-DF2": [11.1, 12.6, "at once"], "optB88-vdW": [7.0, 9.3, 10.8], "HSE06-D3(BJ)": [9.9, 11.6], "ωB97M-V": [9.2, 11.1, 12.3]}}}, "fastest_reaction_by_r²SCAN+rVV10_at_250_C": {"equation": "O–H* + Ru(EtCp)(dmpd) → O–Ru(EtCp)* + Hdmpd", "doubts": ["Some of these results are doubtful; see the notes after them."], "sort": "exchange of its dmpd with the face's O–H", "lengths_at_its_top_Å": {"O–H, parting": 1.54, "H–C, forming": 1.33, "Ru–O, forming": 3.27}, "reaction_energy_with_the_by_product_in_the_gas_eV": {"r²SCAN+rVV10": 1.5, "rev-vdW-DF2": 1.56, "HSE06-D3(BJ)": 1.49, "ωB97M-V": 1.31}, "vibrations": "calculated and estimated", "log10_prefactor_per_second_at_250_C": 13.5, "notes_on_the_results": {"doubts": ["Its product is a lower form that another search met, perhaps at another place, and no path to that form was searched."]}}}}, "precursor_on_a_layer_with_one_molecule_missing": {"TiN(100)": {"note": "These take the layer as given, though r²SCAN+rVV10 doesn't show it to stay at 350 °C.", "cell": "1.78 nm², with 187 atoms in the slab and its layer, 2×2 k-points and a cutoff of 510 eV", "not_searched": ["The clean face's reaction Ru(EtCp)(dmpd) → C₁₄H₁₉Ru* + H*, by C–H scission, on the face's metal atoms wasn't searched here.", "The clean face's reaction Ru(EtCp)(dmpd) → C₁₄H₁₉Ru* + H*, by C–H scission, with the H going to the face's N wasn't searched here.", "The products of scission of its Ru–EtCp bond didn't keep their bonds as DFT relaxed them."], "whole_molecule": {"shortest_distances_Å": {"its H to the face's Ti": 2.52}, "height_of_its_Ru_above_the_undisturbed_layer's_highest_heavy_atom_Å": 1.6, "bader_charge_of_the_bound_molecule_e": -0.08, "binding_energy_eV": {"r²SCAN+rVV10": -1.21, "rev-vdW-DF2": -0.99, "optB88-vdW": -1.29, "spread": "0.30 eV (25%)"}, "vibrations": "estimated", "desorption": {"log10_prefactor_per_second_at_250_C": 18.9, "log10_rate_constant_per_second": {"r²SCAN+rVV10": [5.8, 10.0], "rev-vdW-DF2": [8.4, 10.4, 11.8], "optB88-vdW": [4.9, 7.6, 9.4]}}}}, "SiO₂": {"not_searched": ["The clean face's reaction O–H* + Ru(EtCp)(dmpd) → O–Ru(dmpd)* + EtCpH wasn't searched here."], "whole_molecule": {"shortest_distances_Å": {"its H to the face's O": 2.44}, "height_of_its_Ru_above_the_undisturbed_layer's_highest_heavy_atom_Å": 0.8, "bader_charge_of_the_bound_molecule_e": 0.01, "binding_energy_eV": {"r²SCAN+rVV10": -0.88, "rev-vdW-DF2": -0.8, "optB88-vdW": -1.19, "HSE06-D3(BJ)": -0.96, "ωB97M-V": -1.0, "spread": "0.39 eV (44%)"}, "vibrations": "estimated", "desorption": {"log10_prefactor_per_second_at_250_C": 18.9, "log10_rate_constant_per_second": {"r²SCAN+rVV10": [9.8, 11.6, 12.7], "rev-vdW-DF2": [10.6, 12.2, "at once"], "optB88-vdW": [6.0, 8.5, 10.2], "HSE06-D3(BJ)": [8.7, 10.7, 12.0], "ωB97M-V": [10.3, 11.7]}}}, "notes_on_the_results": {"doubts": ["The search met a form of the layer that lies 0.30 eV below the one that it was given, and its energies count from that."]}}}, "comparison": {"about": "These are calculated steps on ideal slabs, and no forecast of whether or where a film grows, even where the methods agree. A rule that we built on such steps called 22 of 50 published cases of selective deposition rightly (44%), where always saying “no selectivity” gets 25. What follows comes from the same states as the rates above. The precursor's uptake is how often an empty site gains it for at least a second. Where the bound molecule stays that long, every collision is assumed to count, less any that a calculated saddle before that state turns back. Otherwise it's the collisions times the chance of its likeliest reaction that leaves its central atom there. It has a range where a product can fall back or carry that atom off, or where the whole molecule, if it ignored its neighbours, would fill most sites but leaves within a second, as the further step that uses that state up takes a second or no time. Where r²SCAN+rVV10 has a by-product leave within that second, its calculated exit is the further step, and gives no range. By our own criterion the inhibitor stays where a lone molecule takes the layer's form within 100 s at 100 Pa, and then can't return to the gas within a second. A form that loses an H to a metal, or an acidic one to a bare metallic nitride's N or a metal's adsorbed O (whose hop to the metal is assumed), stays instead unless it's over 0.2 eV uphill in free energy, with that H adsorbed or gone as H₂ at 0.1 Pa, and always where we lack the H's energy. The layer is then taken to be complete, unless heat removes one of its molecules, or takes one over the top of a scission on a metal (other than a β hydrogen's), within a second, which may only thin it, and the precursor then has no rate. Nor has it where a form that wouldn't last crosses such a top, or loses one of two fragments other than H, sooner than it returns to the gas. Otherwise, where no form stays the surface is taken to be clean, though a few molecules may still break there, and where only another form does, whose layer wasn't calculated, the precursor has no rate. A layer is full by our own cut-off on what a further molecule gains, and a missing molecule's site is as it was before the inhibitor came. Further bonds, cross-links and reactions of a molecule's leftover ligands are left out, and only a few sorts of loss were searched. A form that has given off a by-product is assumed not to return, though on a hydroxylated oxide it might, by taking a neighbouring OH's proton.", "the_inhibitor's_fate": {"TiN(100)": {"note": "These leave out a possible way of decomposing, which wasn't searched.", "r²SCAN+rVV10": ["stays", "stays", "doesn't stay"], "rev-vdW-DF2": ["reacts too slowly to stay", "doesn't stay", "doesn't stay"], "optB88-vdW": ["stays", "stays", "doesn't stay"]}, "SiO₂": {"r²SCAN+rVV10": ["stays", "stays", "stays"], "rev-vdW-DF2": ["stays", "stays", "stays"], "optB88-vdW": ["stays", "stays", "stays"], "HSE06-D3(BJ)": ["stays", "stays", "stays"], "ωB97M-V": ["stays", "stays", "stays"]}}, "log10_of_the_precursor's_uptake_on_TiN(100)_over_that_on_SiO₂": {"without the inhibitor": {"r²SCAN+rVV10": ["-6.9 to 3.4", "0.4 to 2.6", "-0.7 to 1.1"], "rev-vdW-DF2": ["-10.3 to 2.4", "-1.4 to 1.2", "-2.4 to 0.0"], "optB88-vdW": ["-5.8 to -1.6", -1.4, -2.4], "spread": [5.0, 4.0, 3.5]}}, "at_250_C": {"the inhibitor": "By r²SCAN+rVV10, on TiN(100) the inhibitor stays, and on SiO₂ it stays. On TiN(100) the layer may decompose far sooner than calculated, by a scission that wasn't searched. On TiN(100) each of its molecules keeps a reactive group on its Si, whose further reactions are left out. On SiO₂ one more molecule would still lower the free energy, by up to 0.5 eV, so a real layer may be denser, and may block better. On SiO₂ each of its molecules keeps a reactive group on its Si, whose further reactions are left out. By rev-vdW-DF2, on TiN(100) it doesn't stay.", "without the inhibitor": "By r²SCAN+rVV10, on TiN(100) the precursor is taken up by reacting (Ru(EtCp)(dmpd) → Ru(EtCp)* + dmpd*), at about 10^-3 s⁻¹, or at about 10^0 s⁻¹ if the product of another path (Ru(EtCp)(dmpd) → C₁₄H₁₉Ru* + H*, by C–H scission, with the H going to the face's N), which can fall back, is used up at once. On TiN(100) part of that reaction's way has no calculated top, so the rate may be too high. On SiO₂ the precursor is taken up by reacting (O–H* + Ru(EtCp)(dmpd) → O–Ru(EtCp)* + Hdmpd), at very roughly 10^-3 s⁻¹. On SiO₂ the top is approximate, so the rate is rough. Its calculated uptake is left undecided between the two by r²SCAN+rVV10 and rev-vdW-DF2, but at least tenfold faster on SiO₂ by optB88-vdW."}}, "run_times": {"about": "Measured hours of all the calculations that this pair draws on, most of which other records share. A card is a GPU.", "programs": ["dft", "dft", "PET-MAD-S 1.6.0", "dft-python", "simple-dftd3 1.7"], "r²SCAN+rVV10": {"core_hours": 2342.52, "card_hours": 1.24}, "rev-vdW-DF2": {"core_hours": 165.4}, "optB88-vdW": {"core_hours": 180.64}, "HSE06-D3(BJ)": {"core_hours": 34.92, "card_hours": 0.21}, "ωB97M-V": {"core_hours": 83.41, "card_hours": 0.56}, "searches, and other runs": {"core_hours": 968.26, "card_hours": 0.3}}}